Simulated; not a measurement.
{"formula": "CaAg2Au10", "space_group": "Fmmm", "property": "optical response and colour of a metal", "method": {"name": "r²SCAN", "program": "dft", "known_error": "In our tests on 21 metals, its reflectance near 633 nm missed the measured one by 4 percentage points in the median, but by 19 to 28 in copper, TiN and AuAl₂, and in an earlier test by 38 in VN."}, "notes": ["The spectrum is that of independent particles, without local fields or spin–orbit coupling. The free electrons' damping isn't calculated, but taken as 0.1 eV. The transitions between bands are smeared by 0.1 eV, and their lifetimes, which would smooth peaks and dips, are left out.", "A reflectance is a flat surface's at normal incidence, and the colour is that of its mirror reflection in daylight. They and ε are means over polarisations. The film is free-standing and has that mean ε, and the sunlight is AM1.5G. The sphere is far smaller than the wavelength, and a value for a range is a mean over photon energy.", "r²SCAN puts the filled d bands of Au too high, so any transitions from them begin too low, in a true metal by some tenths of an eV.", "The lowest plasmon is taken as the first energy at which ε₁ rises through zero with an ε₂ under 2, or under 5 if that zero is sharp."], "structure": {"cell": {"a": 5.633, "b": 13.196, "c": 13.354}, "sites": [["Ca", "4a", 0, 0, 0], ["Ag", "8e", 0.25, 0.25, 0], ["Au", "8d", 0.25, 0, 0.25], ["Au", "16m", 0, 0.1082, 0.393], ["Au", "16m", 0, 0.1743, 0.1714]], "relaxed_in": "r²SCAN", "starting_structure": "a calculated one from the Alexandria database"}, "values": {"unscreened_plasma_energy_of_free_electrons_eV": 5.3, "least_unscreened_plasma_energy_over_polarisations_eV": 4.89, "polarisation_of_plasmon_and_onset": "along b", "lowest_plasmon_eV": null, "interband_onset_eV": null, "reflectance_percent": {"450 nm": 47, "550 nm": 65, "633 nm": 77, "650 nm": 78}, "permittivity_at_633_nm": {"ε1": -12, "ε2": 8.2}, "interband_ε2": {"0.5 eV": 114, "0.75 eV": 63, "1 eV": 42, "1.25 eV": 23, "1.5 eV": 15, "2 eV": 7.6, "3 eV": 7.4, "5 eV": 5.0}, "plasmonic_quality_−ε1/ε2_at_633_nm": 1.5, "colour_CIELAB": {"L*": 85, "a*": 4, "b*": 17, "C*": 18}, "sunlight_absorbed_by_an_opaque_piece_percent": 27, "daylight_through_a_10_nm_film_percent": 45, "width_of_hyperbolic_range_eV": 0.0, "absorption_of_a_small_sphere_in_water_um2_per_um3": {"400 to 700 nm": 30, "700 to 1350 nm": 2.9}, "mean_interband_ε2_from_800_to_2500_nm": 45}, "ground_state": {"method": "r²SCAN", "program": "dft", "energy_above_hull_meV_per_atom": 62, "magnetic_order": "none"}, "notes_on_the_results": {"notes": ["The free electrons' plasma energy is 5.30 eV (4.9 along a, 5.7 along b and 5.3 along c). The plasmon is given for light polarised along b, where the crystal conducts best. That polarisation's ε₁ first rises through zero at 6.45 eV, but with an ε₂ of 2.9 that is too damped to count as a plasmon. With such a loss a zero counts only if its width is under a fifth of its energy, and this one's width is more than that energy. That polarisation has no plasmon up to 22 eV.", "For light polarised along b, the ε₂ of the transitions between bands is already over 1 at 0.3 eV, the lowest energy that is looked at, so no onset is given.", "At 633 nm, by axis, ε is −10 + 13i along a, −14 + 6.0i along b and −13 + 6.2i along c. Depending on the polarisation, it reflects 67% along a, 82% along b and 81% along c, a contrast of 16 points by the unrounded values.", "The absorption of a small sphere of it in water has no strong, clear peak between 0.5 and 5 eV, but rises to 95 μm² per μm³ by 5 eV. The sphere's plasmon needs ε₁ near −3.5 and a small ε₂.", "From 3.12 eV to 3.36 eV, ε₁ is negative for one polarisation and positive for another, and that is the widest of several such stretches. But to count as hyperbolic it has to be larger in size than ε₂ in both, and no such range is 0.05 eV wide. Within that stretch it comes nearest at 3.24 eV, where ε is −2.4 + 8.4i along a, −1.8 + 6.5i along b and 0.26 + 7.6i along c."]}, "run_times": {"this_property": ["r²SCAN single point with independent-particle optics (13 atoms, 256 k-points, 128-point k-mesh for the optics, 197 bands, k·p interpolation between the k-points): 4.8 min on 4 vCPUs (Intel Xeon)."]}}